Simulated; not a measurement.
{"property": "core-level binding energies and their shifts (XPS)", "molecule": "THF", "molecule_name": "tetrahydrofuran", "structure_from": "One conformer of a single free molecule, which r²SCAN+rVV10 in our DFT code relaxed from the learned potential OrbMol's. Some such vapours are largely dimers, and some of these compounds may never have been made.", "definition": "A binding energy is the energy that takes one electron out of that atom's core shell, with the other electrons relaxed and the nuclei held, as in the main line of an X-ray photoelectron spectrum (XPS). It counts from the vacuum level. A shift is this line less the other, so that a positive one is a higher binding energy. Its initial-state part is the change in the depth of the shell's Kohn–Sham level without a hole, and its final-state part is the rest, which is negative where the hole is better screened. Satellites, multiplets and vibrations are left out.", "method": "Plane-wave PAW DFT in VASP 6.6.1, in r²SCAN, HSE06, RPBE and PBEsol, all on that one structure, with a cutoff of 450 eV, real-space projectors, Gaussian smearing of 0.05 eV and a cube 15 Å wide, with the Coulomb kernel cut off. The PAW files are C, O and H. Each energy is the difference of two self-consistent total energies, with and without the hole (ΔSCF). The hole is spherical and has no spin, and the rest of the core is frozen. The runs have no spin. The electron leaves the molecule. With a hole the bands' fillings are held, with few or no empty bands, so VASP's warnings of too few bands and of their order are expected. The energy is minimised until a step gains under 3 meV, or for at most 40 steps (twice, if those still gain over 30), in PBEsol from the ground state's orbitals, and then in each other functional from the last one's. That aims at the state which grows out of the ground state, though where the hole pulls an empty level down, electrons can drift into it. Charges are Bader's, from critic2, and count the hole's own. They're only a rough guide to a shift, since a hole makes its atom's basin swell, and the border between two atoms of one element moves easily.", "scale": "The calculation gives only differences, so each functional is made to match one measured line of each element, which no shift depends on: C 1s at 290.84 eV in CH4 gas (as given by Wang and Chong, 2025); O 1s at 539.9 eV in H2O gas (as given by Ozaki et al., 2016).", "known_errors": "Our lab check was on free molecules. r²SCAN missed 90 measured shifts between two gases or two atoms of one by 0.14 eV on average, or 7% of their mean size (HSE06 by 0.16 eV, RPBE by 0.21 eV and PBEsol by 0.17 eV), and by 0.8 at most, and had the right sign in 86 of the 86 of 0.2 eV or more. That met our own marks. On the molecules by which we chose the PAW files, r²SCAN's shifts differed on average from those of all-electron PySCF, whose whole core relaxes, by 0.05 eV for C (1%; 10 molecules; 0.03 eV in the final-state part alone) and 0.03 eV for O (2%; 8 molecules; 0.05 eV in the final-state part alone). A line also depends on its structure: bonds 0.02 Å shorter moved one molecule's Hf 4f by 0.22 eV.", "second_code": "PySCF repeated the shifts on the same structures, also with a spherical hole that has no spin, but always in the line's own shell, and with the whole core relaxed. Its r²SCAN has all electrons, scalar relativity (X2C), and Dyall's triple-zeta basis, with its core functions on the hole's atom. That missed 84 of our check's measured shifts by 0.14 eV on average, or 7%, where VASP's r²SCAN missed them by 0.13. Its CCSD(T) correlates the valence of a Hartree–Fock state, in which our own script holds the hole as a fixed potential. It has no relativity, and def2-TZVP, which is uncontracted on the hole's atom. That missed 59 of our check's measured shifts by 0.07 eV on average, or 3%, where VASP's r²SCAN missed them by 0.10.", "lines": [{"line": "C 1s", "atom": "C1", "which_is": "C bonded to 2 H and 2 C", "atoms_like_it_with_itself": 2, "bond_lengths_ang": {"H": [1.09, 1.09], "C": [1.52, 1.53]}, "binding_energy_eV": {"r²SCAN": 290.82, "HSE06": 290.84, "RPBE": 290.78, "PBEsol": 290.89}, "shifts": [{"from": "free CH4's C bonded to 4 H", "eV": {"r²SCAN": -0.02, "HSE06": 0.0, "RPBE": -0.06, "PBEsol": 0.05}, "initial-state_part_in_r²SCAN_eV": 0.67, "final-state_part_in_r²SCAN_eV": -0.69}], "that_shift_in_PySCF": {"eV": {"r²SCAN": -0.04, "CCSD(T)": -0.05}}, "in_r²SCAN": {"bader_charge_without_and_with_the_hole_e": [0.01, -1.1]}}, {"line": "C 1s", "atom": "C2", "which_is": "C bonded to 2 H, O and C", "atoms_like_it_with_itself": 2, "bond_lengths_ang": {"H": [1.09, 1.1], "O": [1.43], "C": [1.52]}, "binding_energy_eV": {"r²SCAN": 291.92, "HSE06": 291.96, "RPBE": 291.84, "PBEsol": 291.94}, "shifts": [{"from": "free CH4's C bonded to 4 H", "eV": {"r²SCAN": 1.08, "HSE06": 1.12, "RPBE": 1.0, "PBEsol": 1.1}, "initial-state_part_in_r²SCAN_eV": 1.69, "final-state_part_in_r²SCAN_eV": -0.61}], "that_shift_in_PySCF": {"eV": {"r²SCAN": 1.05, "CCSD(T)": 1.09}}, "in_r²SCAN": {"bader_charge_without_and_with_the_hole_e": [0.46, -0.57]}}, {"line": "O 1s", "atom": "O3", "which_is": "O bonded to 2 C", "atoms_like_it_with_itself": 1, "bond_lengths_ang": {"C": [1.43, 1.43]}, "binding_energy_eV": {"r²SCAN": 537.96, "HSE06": 537.97, "RPBE": 537.93, "PBEsol": 538.11}, "shifts": [{"from": "free H2O's O bonded to 2 H", "eV": {"r²SCAN": -1.94, "HSE06": -1.93, "RPBE": -1.97, "PBEsol": -1.79}, "initial-state_part_in_r²SCAN_eV": -0.35, "final-state_part_in_r²SCAN_eV": -1.59}], "that_shift_in_PySCF": {"eV": {"r²SCAN": -1.92, "CCSD(T)": -1.82}}, "in_r²SCAN": {"bader_charge_without_and_with_the_hole_e": [-1.1, -0.62]}}], "agreement_of_the_functionals": {"shifts_whose_sign_they_agree_on": 2, "shifts_whose_sign_they_disagree_on": 0, "other_shifts_within_0.1_eV_of_zero_in_one_or_more": 1, "their_mean_span": "0.14 eV, or 14% of the shifts' mean size"}, "structure": {"about": "In Å. The atoms with lines are numbered.", "atoms": ["C1 0.00 0.00 0.00", "C2 -0.36 1.29 -0.72", "O3 -1.79 1.41 -0.62", "C -1.22 -0.87 -0.32", "C -2.35 0.15 -0.22", "H 0.07 0.17 1.08", "H 0.94 -0.43 -0.35", "H -1.14 -1.26 -1.34", "H -1.35 -1.70 0.37", "H -2.72 0.24 0.80", "H -3.19 -0.07 -0.88", "H 0.09 2.18 -0.27", "H -0.07 1.25 -1.77"]}, "run_times": ["a molecule's ground state and core hole in PySCF, in r²SCAN, 3 runs (13 atoms): 96 to 138 s each on 16 vCPUs (AMD EPYC, Intel Xeon).", "a molecule's ground state and core hole in PySCF, in CCSD(T), 3 runs (13 atoms): 461 to 564 s each on 16 vCPUs (AMD EPYC)."]}